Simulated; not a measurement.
{"formula": "HfRh2Sn2", "space_group": "Pmmn", "property": "optical response and colour of a metal", "method": {"name": "r²SCAN", "program": "dft", "known_error": "In our tests on 21 metals, its reflectance near 633 nm missed the measured one by 4 percentage points in the median, but by 19 to 28 in copper, TiN and AuAl₂, and in an earlier test by 38 in VN."}, "notes": ["The spectrum is that of independent particles, without local fields or spin–orbit coupling. The free electrons' damping isn't calculated, but taken as 0.1 eV. The transitions between bands are smeared by 0.1 eV, and their lifetimes, which would smooth peaks and dips, are left out.", "A reflectance is a flat surface's at normal incidence, and the colour is that of its mirror reflection in daylight. They and ε are means over polarisations. The film is free-standing and has that mean ε, and the sunlight is AM1.5G. The sphere is far smaller than the wavelength, and a value for a range is a mean over photon energy. The dip is the lowest clear local minimum from 390 to 750 nm, and its place is only rough.", "The lowest plasmon is taken as the first energy at which ε₁ rises through zero with an ε₂ under 2, or under 5 if that zero is sharp. The strongest peak of energy loss can lie far higher. Over 8 eV ε₁ often grazes zero, so the plasmon can be many eV wide, and another zero could have counted. Its energy hasn't been tested against measurement."], "structure": {"origin_choice": 2, "cell": {"a": 4.481, "b": 4.524, "c": 9.566}, "sites": [["Hf", "2a", 0.25, 0.25, 0.1719], ["Rh", "2b", 0.25, 0.75, 0.3255], ["Rh", "2b", 0.25, 0.75, 0.9928], ["Sn", "2a", 0.25, 0.25, 0.4977], ["Sn", "2a", 0.25, 0.25, 0.8273]], "relaxed_in": "r²SCAN", "starting_structure": "a calculated one from the Alexandria database"}, "values": {"unscreened_plasma_energy_of_free_electrons_eV": 3.76, "least_unscreened_plasma_energy_over_polarisations_eV": 1.81, "polarisation_of_plasmon_and_onset": "along b", "lowest_plasmon_eV": 14.58, "interband_onset_eV": null, "reflectance_percent": {"450 nm": 45, "550 nm": 43, "633 nm": 46, "650 nm": 47}, "permittivity_at_633_nm": {"ε1": 3.8, "ε2": 15}, "dip_in_reflectance": {"wavelength_nm": 520, "reflectance_percent": 41}, "interband_ε2": {"0.5 eV": 30, "0.75 eV": 24, "1 eV": 24, "1.25 eV": 22, "1.5 eV": 20, "2 eV": 14, "3 eV": 14, "5 eV": 13}, "colour_CIELAB": {"L*": 72, "a*": 4, "b*": -1, "C*": 4}, "sunlight_absorbed_by_an_opaque_piece_percent": 49, "daylight_through_a_10_nm_film_percent": 31, "width_of_hyperbolic_range_eV": 0.1, "absorption_of_a_small_sphere_in_water_um2_per_um3": {"400 to 700 nm": 13, "700 to 1350 nm": 6.1}, "mean_interband_ε2_from_800_to_2500_nm": 23}, "ground_state": {"method": "r²SCAN", "program": "dft", "energy_above_hull_meV_per_atom": 21, "magnetic_order": "none"}, "notes_on_the_results": {"notes": ["The free electrons' plasma energy is 3.76 eV (4.3 along a, 4.5 along b and 1.8 along c). The plasmon is given for light polarised along b, where the crystal conducts best. That polarisation's ε₁ first rises through zero at 2.24 eV, but with an ε₂ of 9.6 that is too damped to count as a plasmon. The lowest zero that is sharp, or has little loss, is the plasmon at 14.58 eV.", "For light polarised along b, the ε₂ of the transitions between bands is already over 1 at 0.3 eV, the lowest energy that is looked at, so no onset is given. A clear window, in which it stays under 1 just above the plasmon, is looked for only where the plasmon lies under 5 eV.", "At 633 nm, by axis, ε is 8.8 + 9.7i along a, −2.7 + 12i along b and 5.3 + 23i along c. Depending on the polarisation, it reflects 36% along a, 51% along b and 52% along c, a contrast of 16 points.", "The absorption of a small sphere of it in water has no strong, clear peak between 0.5 and 5 eV, but rises to 41 μm² per μm³ by 5 eV. The sphere's plasmon needs ε₁ near −3.5 and a small ε₂.", "From 0.60 eV to 0.70 eV the crystal is hyperbolic: ε₁ is negative for one polarisation and positive for another, and in both larger in size than ε₂. The loss matters least at 0.64 eV, where ε is −36 + 32i along a, −23 + 35i along b and 22 + 20i along c. Its lower end is set by the positive ε₁, and just beyond it ε is 20 + 20i along c. Its upper end is set by the negative ε₁, and just beyond it ε is −27 + 27i along a."]}, "run_times": {"this_property": ["r²SCAN single point with independent-particle optics (10 atoms, 294 k-points, 147-point k-mesh for the optics, 177 bands, k·p interpolation between the k-points): 2.6 min on 4 vCPUs (AMD EPYC)."]}}